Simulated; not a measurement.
{"formula": "SnS", "space_group": "Pnma", "property": "relaxed structure and ground state", "method": {"name": "RPBE", "program": "dft", "in_general": "The crystal is relaxed with density functional theory in a plane-wave PAW code, using RPBE, a GGA functional, with spin. DFT starts from a learned potential's guess (PET-MAD or PET-OMat) where that lies near the starting structure, and from the starting structure too where the guess goes far. A few collinear magnetic orders are tried wherever a moment survives, and the relaxation keeps the starting symmetry unless such an order lowers it. All this is at 0 K, for perfectly ordered crystals, without zero-point energy, spin–orbit coupling, a Hubbard U or long-range dispersion forces."}, "caution": "Some of these results are doubtful; see the notes after them.", "structure": {"cell": {"a": 12.23, "b": 4.024, "c": 4.729}, "sites": [["Sn", "4c", 0.1308, 0.25, 0.1403], ["S", "4c", 0.3417, 0.25, 0.0103]], "relaxed_in": "RPBE", "starting_structure": "a measured one from the Crystallography Open Database", "before_relaxation": {"space_group": "Pnma", "cell": {"a": 11.2, "b": 3.987, "c": 4.334}, "sites": [["Sn", "4c", 0.1194, 0.25, 0.1198], ["S", "4c", 0.3508, 0.25, 0.0207]]}}, "values": {"volume_Å3_per_atom": 29.1, "density_g_per_cm3": 4.3, "formation_energy_eV_per_atom": -0.398, "band_gap_eV": 1.4, "least_direct_gap_eV": 1.6, "magnetic_order": "none"}, "measured": ["Measured at an unlisted temperature: a = 11.200 Å, b = 3.987 Å and c = 4.334 Å (Zeitschrift für Kristallographie 148, 295, 1978; COD 8104281). The relaxed volume is 20.2% larger. In the measured cell, the relaxed fractional coordinates put every atom within 0.16 Å of its measured place."], "notes_on_the_results": {"notes": ["Relaxed SnS: space group Pnma, 8 atoms in the primitive cell, 29.10 Å³ per atom, 4.30 g/cm³", "Neighbours: Sn has 3 S (1 at 2.65 and 2 at 2.69 Å) [SnS₃ trigonal pyramid]. S has 3 Sn (1 at 2.65 and 2 at 2.69 Å).", "The strongest bonds, judged by their lengths, form layers, and the shortest contact between those is Sn–S at 3.90 Å.", "Formation energy: −0.398 eV per atom, from grey Sn (space group Fd-3m) and orthorhombic S₈ (space group Fddd).", "Magnetism: no moments survive from a start with parallel spins.", "Band gap (RPBE): 1.40 eV, indirect, from Γ to a point near k = (0, 0.38, 0). The least direct gap is 1.60 eV, at Γ. Here k is in the reciprocal axes of the conventional cell."], "on_the_method": {"caveats": ["Its layers, chains or molecules are all but unbound in this functional, so its volume probably depends on where the relaxation stopped."]}}, "run_times": {"this_calculation": ["RPBE single point (8 atoms, 50 k-points, spin-polarised): 11 s on 4 vCPUs (Intel Xeon).", "RPBE relaxation, 3 runs (8 atoms): from 43 s (40 k-points, 12 steps) to 1.7 min (168 k-points, 11 steps) on 4 vCPUs (AMD EPYC), summing to 3.6 min.", "RPBE single point with band energies, 4 runs (8 atoms, 40 k-points): from 5 s (bands at 18 k-points) to 14 s (bands at 85 k-points) on 4 vCPUs (AMD EPYC), summing to 32 s.", "Together these used 17 vCPU-minutes."]}}